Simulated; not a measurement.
{"formula": "Ba2AgSb", "space_group": "Fm-3m", "property": "doping limits", "method": {"name": "r²SCAN+rVV10 supercells of the charged native defects, at one k-point, corrected for their size, and set against HSE06's band edges", "program": "VASP 6.6.1, with our DFT code for the band edges and the permittivity, and pydefect 0.10.1 for the correction", "known_error": "Where two crystals' limits differed by 0.75 eV or more, the one with the lower value had reached the higher measured carrier density in 26 of 26 p-type pairs, mostly against three oxides, and 36 of 47 n-type ones, and in wide gaps the limits can be too hopeful by 0.7 eV or more."}, "notes": ["A limit is the Fermi level at which the first of these native defects costs nothing, and says nothing of whether a dopant dissolves or is shallow."], "caution": "The crystal's structure or ground state is in some doubt; see the notes after the results.", "values": {"host_band_gap_eV": 0.48, "p_type_limit_above_valence_band_eV": 0.41, "n_type_limit_below_conduction_band_eV": -0.12, "growth_for_these_limits": "the only one that competing phases leave"}, "structure": {"cell": {"a": 8.259}, "sites": [["Ba", "8c", 0.25, 0.25, 0.25], ["Ag", "4a", 0, 0, 0], ["Sb", "4b", 0.5, 0.5, 0.5]], "relaxed_in": "r²SCAN+rVV10", "starting_structure": "a calculated one from the Alexandria database"}, "ground_state": {"method": "r²SCAN+rVV10", "program": "our DFT code", "energy_above_hull_meV_per_atom": 48, "magnetic_order": "none"}, "notes_on_the_results": {"notes": ["The limits are from vacancies of Ba, Ag and Sb; interstitial Ba, Ag and Sb; the antisites Ba on Ag, Ba on Sb, Ag on Ba, Ag on Sb, Sb on Ba and Sb on Ag. Net charges are in brackets, with any spin. The elements' usual charges are no guide here, so each is taken with its electrons paired at growing charges of both signs, up to one that is too great for it, and beyond 4 only as far as its ions' full charges lead. One that involves only Ba keeps its usual charge, though. Unpaired electrons are tried where one of those states has a level for them. A listed state needn't be the defect's stable one anywhere in the gap, and at a high charge may include carriers that the host traps beside it. A defect that rebuilds its bonds in a way that wasn't calculated may cost less, which would make a limit too hopeful. The supercell has 48 atoms, and its images lie 11.7 Å apart. There, at one mean-value k-point, away from Γ, VASP relaxed 89 defect structures with PBEsol, and then, with r²SCAN+rVV10, each defect's best at each charge that it held. A relaxation stops, often at its first step in the second functional, once it is predicted to gain under 4 meV more in the first or 8 meV in the second, and that gain is counted. One that runs out of steps may have up to 50 meV left. The size correction (after Kumagai and Oba) uses a static permittivity of 34.", "Aligned by the mean electrostatic potential, HSE06's valence-band top lies 0.02 eV below r²SCAN+rVV10's, and its conduction-band bottom 0.09 eV above r²SCAN+rVV10's, whose gap is 0.36 eV with the supercell's settings. These values leave out spin–orbit coupling, which hardly changes the ground state's gap. The chemical potentials are bounded by the crystal's competing phases, calculated in our DFT code with r²SCAN+rVV10 at 0 K. Any lower form of its own formula is ignored. These energies put the crystal 48 meV per atom above its competing phases of other formulas, so it is taken as level with them, which narrows the chemical potentials' range or fixes them.", "p-type limit: 0.41 eV, counted from the valence-band top into the gap. With the Fermi level there, the Ag vacancy (+) costs nothing. This is with chemical potentials, counted from the elements at 0 K, of −0.71 eV for Ba, −0.03 eV for Ag and −2.18 eV for Sb, in equilibrium with solid BaAg₂ from the Materials Project, solid BaAg₅ from the Materials Project and solid Ba₅Sb₃ from the Materials Project.", "In that growth, with the Fermi level at the valence-band top, the formation energies, in the order in which the donors would pin it, are −0.41 eV for the Ag vacancy (+), 0.33 eV for Ba on Ag (3+), 0.50 eV for Ag on Sb (2+), 1.95 eV for Ag on Ba (4+, spin 1/2), 0.56 eV for Ag on Sb (+, spin 1/2), 1.84 eV for Ag on Ba (3+), 0.74 eV for the Sb vacancy (+), 2.54 eV for Ba on Sb (3+), 1.01 eV for interstitial Ag (+), 2.61 eV for Ba on Sb (2+, spin 1/2), 2.64 eV for interstitial Ba (2+), 1.92 eV for Ag on Ba (+), 2.95 eV for Ba on Sb (+, spin 1) and 3.30 eV for interstitial Sb (+). Where a defect costs more at a greater charge, by these energies it never takes that charge with the Fermi level in the gap. For a lower form of interstitial Sb (+) there is only a rough estimate from PBEsol, by which it would pin the Fermi level later. Around the Ag vacancy (+), its 8 nearest Ba (at first 3.58 Å away) move about 0.1 Å outwards, and its 6 nearest Sb (at first 4.13 Å away) move about 0.05 Å inwards.", "n-type limit: −0.12 eV, counted from the conduction-band bottom into the gap, and so inside the band. Only with the Fermi level there would Sb on Ag (2−) cost nothing. By HSE06's edges that is too near the edge to tell whether n-type doping is hindered. This is in the same growth.", "In that growth, with the Fermi level at the conduction-band bottom, the formation energies, in the order in which the acceptors would pin it, are 0.23 eV for Sb on Ag (2−), 1.12 eV for the Ba vacancy (2−), 1.80 eV for Ag on Ba (3−), 3.20 eV for Sb on Ba (5−), 3.18 eV for Sb on Ba (4−, spin 1/2), 2.82 eV for Sb on Ba (3−), 1.08 eV for Ag on Sb (−, spin 1/2), 3.20 eV for Sb on Ba (2−, spin 1/2), 1.71 eV for Ag on Ba (−), 3.91 eV for Ba on Sb (2−, spin 1/2), 1.97 eV for interstitial Sb (−), 3.56 eV for Sb on Ba (−) and 3.61 eV for Ba on Sb (−). Where a defect costs more at a greater charge, by these energies it never takes that charge with the Fermi level in the gap. Sb on Ag (2−) has 8 Ba at 3.48 to 3.51 Å and 6 Sb at 4.26 Å, where Ag had 8 Ba at 3.58 Å and 6 Sb at 4.13 Å.", "The Ag vacancy (3+), the Ag vacancy (2+), the Sb vacancy (3+), the Sb vacancy (2+), interstitial Ba (3+), interstitial Ag (3+), interstitial Ag (2+), interstitial Sb (3+), interstitial Sb (2+), Ba on Sb (5+), Ba on Sb (4+), Ag on Sb (4+), Ag on Sb (3+), Sb on Ba (+), Sb on Ag (2+) and Sb on Ag (+) are left out, since each doesn't hold that charge here, and takes electrons from the valence band or from distant atoms. Ba on Ag (+), the Ag vacancy (−), the Sb vacancy (−), interstitial Ag (−), interstitial Sb (3−), interstitial Sb (2−), Ba on Ag (−), Ba on Sb (3−), Ag on Ba (2−), Ag on Sb (2−), Sb on Ag (4−) and Sb on Ag (3−) are left out, since each doesn't hold that charge here, and gives electrons to the conduction band or to distant atoms. Whether a defect holds a charge was tested only in PBEsol or r²SCAN, so a state that is left out might be held with the Fermi level between r²SCAN's band edge and HSE06's. The n-type limit lies beyond r²SCAN's own band edge, so such a state could pin the Fermi level sooner. A hole or an electron in a wide orbital that is made of a band's own states is taken to move with that band's edge from r²SCAN to HSE06. The formation energies above include that change, which is 0.04 eV for interstitial Sb (+), 0.09 eV for Ba on Sb (+, spin 1), 0.36 eV for Ba on Sb (−), 0.45 eV for Ba on Sb (2−, spin 1/2), 0.27 eV for Ag on Sb (−, spin 1/2), 0.04 eV for Sb on Ba (−) and 0.02 eV for Sb on Ba (2−, spin 1/2).", "The remaining notes are on the crystal's structure and ground state.", "In r²SCAN+rVV10, a gap as narrow as this crystal's is often half the real one, or less."]}, "run_times": {"this_property": ["Our DFT code, r²SCAN single point, 2 runs (4 atoms): 5 s (4×4×4 k-mesh) and 6 s (7×7×7 k-mesh) on 4 vCPUs (AMD EPYC).", "Our DFT code, r²SCAN single point with band energies, 4 runs (4 atoms, 6×6×6 k-mesh): from 5 s (bands at 7 k-points) to 8 s (bands at 49 k-points) on 4 vCPUs (AMD EPYC), summing to 26 s.", "Our DFT code, HSE06 single point with band energies (4 atoms, 5×5×5 k-mesh, bands at 5 k-points): 57 s on 16 vCPUs (AMD EPYC).", "Our DFT code, r²SCAN single point with band energies (4 atoms, 5×5×5 k-mesh, bands at 4 k-points): 5 s on 4 vCPUs (Intel Xeon).", "Our DFT code, r²SCAN DFPT Γ-point phonons, permittivity and Born charges with their ground state (4 atoms, 6×6×6 k-mesh, 9×9×9 k-mesh for the density and further k-points of its own for the field's response): 98 s on 4 vCPUs (Intel Xeon).", "pydefect, finite-size charge corrections, 117 runs: 2 to 4 s each on 4 vCPUs, summing to 4.6 min.", "Its runs, timed or not, include those on the perfect crystal, and any on an element, but not those behind its hull of competing phases."]}}